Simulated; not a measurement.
{"formula": "La2IrPt3Sn4", "space_group": "P-4m2", "property": "relaxed structure and formation energy", "method": {"name": "r²SCAN", "program": "our DFT code", "known_error": "On alloys and other crystals with few anions or none in our tests, it missed measured formation enthalpies by 0.05 eV per atom and volumes by 1.5% on average. Its competing phases and elements may have used any of our builds. Put on one zero, their energies agreed within 0.13 meV per atom in nine of ten, but about one magnetic run in fifty ended in another state."}, "notes": ["A learned potential took the relaxation's first steps, and DFT finished it. No distortion of lower symmetry was looked for, except any that an order of spins or orbitals brings, so the crystal may be unstable against one.", "The values with spin–orbit coupling rest on a further run, with no atom moved. All the others leave it out. In our tests on six compounds, our DFT code and VASP differed by 0.01 eV per atom on average in the coupling's effect on the formation energy.", "The hull is built from a list of measured and predicted phases of these elements, in the same method. Most of those were relaxed by a learned potential and then loosely by DFT, which in a few left the potential's cell as it was.", "In our tests the cohesive energies of 22 transition metals missed by 0.4 eV per atom on average, and a compound carries its elements' errors in proportion.", "The states at the Fermi level are averaged over about 0.1 eV.", "A label such as Pt1 counts that element's sites, in the structure's order.", "The formation energy is relative to double hcp La, fcc Ir, fcc Pt and grey Sn.", "Our list of phases has no other structure of this formula, so none was compared.", "r²SCAN puts grey tin, the reference for Sn, about 0.1 eV per atom too far below white tin, the metal (against the real difference in Mehl et al., arXiv:2010.07168). So a metal's formation energy can be about 0.1 eV too high for each Sn atom, as our fit to measured intermetallics also finds, with a wide scatter. That changes its energy above the hull only where elemental Sn is a competing phase."], "structure": {"cell": {"a": 4.571, "c": 10.77}, "sites": [["La", "2g", 0, 0.5, 0.244], ["Ir", "1a", 0, 0, 0], ["Pt", "1b", 0.5, 0.5, 0], ["Pt", "2g", 0, 0.5, 0.6303], ["Sn", "1c", 0.5, 0.5, 0.5], ["Sn", "1d", 0, 0, 0.5], ["Sn", "2g", 0, 0.5, 0.8732]], "relaxed_in": "r²SCAN", "before_relaxation": {"source": "a calculated one from the Alexandria database", "space_group": "P-4m2", "cell": {"a": 4.604, "c": 10.804}, "sites": [["La", "2g", 0, 0.5, 0.2424], ["Ir", "1a", 0, 0, 0], ["Pt", "1b", 0.5, 0.5, 0], ["Pt", "2g", 0, 0.5, 0.6313], ["Sn", "1c", 0.5, 0.5, 0.5], ["Sn", "1d", 0, 0, 0.5], ["Sn", "2g", 0, 0.5, 0.8732]]}}, "values": {"formation_energy_eV_per_atom": -0.888, "energy_above_hull_meV_per_atom": 29, "cohesive_energy_eV_per_atom": 5.39, "band_gap_eV": 0.0, "states_at_fermi_level_per_eV_per_atom": 0.58, "unenhanced_sommerfeld_coefficient_mJ_per_K2_per_mol_of_atoms": 1.36, "density_g_per_cm3": 11.29, "volume_Å3_per_atom": 22.5, "magnetic_order": "none", "formation_energy_with_spin_orbit_eV_per_atom": -0.869, "band_gap_with_spin_orbit_eV": 0.0, "states_at_fermi_level_with_spin_orbit_per_eV_per_atom": 0.55, "dimensions_of_bonding": 3, "is_polar": false, "nearest_neighbours_Å": {"Pt–Sn": 2.62, "Ir–Sn": 2.66, "La–Sn": 3.47}, "neighbours": {"La": "8 Sn (4 at 3.47 and 4 at 3.58 Å), 2 Ir at 3.48 Å and 6 Pt (2 at 3.48 and 4 at 3.50 Å) [1 more Sn at 3.99 Å]", "Ir": "4 Sn at 2.66 Å, 4 Pt at 3.23 Å and 4 La at 3.48 Å", "Pt1": "4 Sn at 2.66 Å, 4 Ir at 3.23 Å and 4 La at 3.48 Å", "Pt2": "5 Sn (1 at 2.62 and 4 at 2.68 Å) and 4 La at 3.50 Å", "Sn1 and Sn2": "4 Pt at 2.68 Å, 4 Sn at 3.23 Å and 4 La at 3.58 Å [distorted cuboctahedron]", "Sn3": "3 Pt (1 at 2.62 and 2 at 2.66 Å), 2 Ir at 2.66 Å and 4 La at 3.47 Å [1 more La at 3.99 Å]"}, "lowest_mixture_of_other_formulas": [{"formula": "LaPt2Sn2", "space_group": "P2_1/c", "share_of_atoms": 0.5, "formation_energy_eV_per_atom": -0.991, "structure_is_by_analogy": true}, {"formula": "LaIrPtSn2", "space_group": "P4/nmm", "share_of_atoms": 0.5, "formation_energy_eV_per_atom": -0.842, "structure_is_from": "our own calculations"}], "energy_above_that_mixture_meV_per_atom": 29}, "notes_on_the_results": {"notes": ["No lower state came from starting with parallel or opposed spins. The first, coarse run had moments, which died in the relaxation."]}, "run_times": {"relaxation_and_ground_state": ["The learned potential PET-MAD, first guess at the structure, which DFT may not use (10 atoms): 11 s on 4 vCPUs (Intel Xeon).", "Our DFT code, r²SCAN single point, 8 runs: from 14 s (10 atoms, 144 k-points, light settings) to 67 s (20 atoms, 72 k-points, spin-polarised, light settings) on 4 vCPUs (AMD EPYC), summing to 4.5 min.", "Our DFT code, r²SCAN single point (20 atoms, 72 k-points, spin-polarised, light settings): 25 s on 16 vCPUs (AMD EPYC).", "Our DFT code, r²SCAN relaxation, 2 runs (10 atoms, 192 k-points, spin-polarised, 7 steps): 32 to 36 s each on 16 vCPUs (AMD EPYC).", "Our DFT code, r²SCAN single point with band energies (10 atoms, 196 k-points, bands at 121 k-points): 20 s on 16 vCPUs (AMD EPYC).", "Our DFT code, r²SCAN single point with density of states (10 atoms, 147 k-points, 1,176-point k-mesh for the density of states): 16 s on 16 vCPUs (AMD EPYC).", "Our DFT code, r²SCAN+SOC single point with density of states (10 atoms, 147 k-points, 1,176-point k-mesh for the density of states): 48 s on 16 vCPUs (AMD EPYC).", "Together these used 66 vCPU-minutes."]}}